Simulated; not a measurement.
{"formula": "SrCrTeO6", "space_group": "P-31c", "property": "phonon spectrum", "method": {"name": "harmonic phonons by finite displacements in r²SCAN", "program": "The DFT code for the forces and phonopy 4.13 for the interpolation, with our own scripts for the force constants and sums", "known_error": "In our tests of r²SCAN on magnetic insulators, mostly with a U, the highest optical frequency at Γ, without any longitudinal shift, was typically 1% from the measured one and at worst 35% (17 crystals), and the entropy, which lacks the spins' part, up to 22% too low (4)."}, "notes": ["The force constants are from frozen waves at 8 distinct wavevectors, on a superlattice that is at least 10 Å across.", "Its magnetic state has less symmetry than its space group, as has any distortion that comes with it, which can split modes, and where it makes two kinds of one named point, the softer is listed.", "The LO–TO splitting is from Born charges and ε∞ found by perturbation theory with PBEsol+U, on the crystal as relaxed in PBEsol+U, with a U of 2.8 eV on Cr, so the longitudinal modes and the highest frequency are less sure than the rest.", "The optical frequencies at Γ are without the shift of the longitudinal modes.", "The sums over the modes are given whether or not the crystal survives to each temperature, and leave out anharmonicity, thermal expansion and the spins' part.", "An instability between the calculated wavevectors could be missed, as could a weak one to a uniform strain.", "The Debye temperature is that of a Debye spectrum with the same mean frequency, and can lie far from the usual one, which rests on the sound waves.", "The dispersion's lines are in the reciprocal axes of the conventional cell, and run from Γ up to the wave that doubles the primitive cell. A point with * is interpolated, which is least sure for the lowest branches, and can make a real mode imaginary. At ζ = 0 the longitudinal modes have their shift for that direction. The moments make some equivalent directions unlike. Each line is only one of those, and its indices don't say which.", "The values leave out spin–orbit coupling.", "The remaining notes are on the crystal's structure and ground state.", "r²SCAN can choose the wrong magnetic order, or give one to a crystal that really has none."], "caution": "The crystal's structure or ground state is in some doubt; see the notes after the results.", "values": {"has_imaginary_modes": false, "highest_frequency_cm-1": 738, "optical_frequencies_at_gamma_cm-1": [67, 67, 102, 104, 107, 122, 125, 144, 158, 172, 187, 194, 198, 212, 225, 268, 272, 286, 300, 307, 313, 332, 338, 350, 351, 381, 384, 422, 432, 467, 470, 496, 502, 504, 506, 562, 565, 565, 572, 606, 614, 646, 646, 655, 684, 688, 694, 695, 713, 717, 734], "highest_longitudinal_frequency_at_gamma_cm-1": 737, "frequencies_at_zone_boundary_cm-1": {"A": [41, 41, 44, 44, 70, 70, 114, 114, 120, 120, 166, 166, 186, 187, 195, 195, 219, 219, 274, 274, 294, 294, 310, 310, 335, 335, 351, 351, 382, 382, 427, 427, 468, 468, 503, 503, 504, 504, 565, 565, 567, 567, 611, 611, 646, 646, 685, 685, 695, 695, 715, 715, 734, 735], "M": [50, 53, 60, 88, 104, 114, 122, 132, 135, 143, 150, 161, 187, 194, 205, 206, 222, 223, 249, 255, 271, 282, 303, 304, 311, 312, 372, 372, 377, 386, 457, 467, 492, 494, 496, 498, 539, 543, 552, 559, 610, 612, 615, 617, 653, 653, 659, 664, 689, 690, 696, 697, 726, 736], "L": [57, 57, 77, 78, 99, 99, 133, 133, 138, 138, 155, 155, 188, 190, 207, 207, 223, 223, 252, 252, 276, 276, 303, 303, 312, 312, 372, 372, 382, 382, 461, 462, 492, 495, 496, 498, 541, 541, 555, 556, 607, 608, 618, 618, 650, 651, 664, 665, 690, 690, 697, 697, 730, 730]}, "dispersion_cm-1": {"(ζ, 0, 0)": {"ζ = 0": [0, 0, 0, 66, 67, 102, 104, 107, 125, 136, 144, 158, 172, 187, 194, 198, 213, 225, 268, 272, 287, 300, 307, 313, 338, 350, 351, 357, 381, 384, 421, 432, 470, 490, 496, 504, 506, 534, 565, 565, 572, 606, 614, 627, 646, 655, 669, 684, 688, 695, 697, 717, 734, 737], "ζ = 1/4*": [35, 49, 62, 82, 96, 99, 115, 116, 121, 136, 139, 161, 168, 171, 211, 213, 215, 224, 256, 260, 281, 293, 301, 306, 339, 343, 365, 367, 376, 383, 434, 443, 487, 495, 498, 508, 526, 538, 558, 562, 588, 609, 616, 622, 650, 654, 668, 680, 689, 691, 697, 707, 722, 736], "ζ = 1/2": [50, 53, 60, 88, 104, 114, 122, 132, 135, 143, 150, 161, 187, 194, 205, 206, 222, 223, 249, 255, 271, 282, 303, 304, 311, 312, 372, 372, 377, 386, 457, 467, 492, 494, 496, 498, 539, 543, 552, 559, 610, 612, 615, 617, 653, 653, 659, 664, 689, 690, 696, 697, 726, 736]}, "(ζ, ζ, 0)": {"ζ = 0": [0, 0, 0, 66, 67, 102, 104, 107, 125, 132, 144, 167, 172, 187, 194, 198, 213, 225, 268, 272, 286, 300, 313, 313, 338, 348, 351, 356, 381, 384, 430, 432, 470, 486, 498, 504, 506, 537, 565, 565, 572, 606, 614, 625, 646, 653, 666, 687, 688, 695, 697, 717, 732, 734], "ζ = 1/3*": [77, 83, 90, 95, 118, 122, 124, 131, 135, 138, 142, 142, 202, 204, 208, 210, 223, 224, 241, 254, 255, 268, 326, 327, 331, 332, 338, 339, 393, 398, 471, 474, 477, 482, 489, 490, 534, 535, 584, 585, 606, 611, 614, 615, 646, 649, 659, 662, 688, 693, 696, 697, 726, 726], "ζ = 1/2": [55, 69, 74, 90, 98, 109, 126, 129, 133, 142, 146, 163, 182, 188, 220, 225, 235, 238, 244, 247, 281, 286, 297, 297, 310, 311, 380, 382, 387, 392, 450, 466, 479, 484, 494, 495, 541, 543, 578, 581, 606, 613, 615, 620, 648, 651, 656, 661, 687, 690, 690, 703, 718, 728]}, "(0, 0, ζ)": {"ζ = 0": [0, 0, 0, 66, 67, 102, 104, 107, 122, 125, 158, 172, 182, 187, 194, 198, 212, 225, 272, 279, 286, 300, 308, 313, 332, 338, 351, 351, 381, 384, 422, 432, 467, 470, 502, 503, 504, 506, 562, 565, 565, 572, 609, 614, 646, 647, 682, 688, 694, 695, 713, 717, 725, 734], "ζ = 1/4*": [22, 23, 37, 59, 60, 94, 107, 111, 121, 124, 161, 171, 184, 187, 194, 197, 214, 223, 272, 278, 289, 298, 308, 312, 333, 337, 351, 351, 381, 383, 423, 431, 467, 469, 502, 503, 504, 505, 563, 565, 565, 571, 609, 613, 646, 646, 683, 687, 694, 695, 714, 716, 729, 736], "ζ = 1/2": [41, 41, 44, 44, 70, 70, 114, 114, 120, 120, 166, 166, 186, 187, 195, 195, 219, 219, 274, 274, 294, 294, 310, 310, 335, 335, 351, 351, 382, 382, 427, 427, 468, 468, 503, 503, 504, 504, 565, 565, 567, 567, 611, 611, 646, 646, 685, 685, 695, 695, 715, 715, 734, 735]}}, "density_of_states": {"bin_width_cm-1": 40, "percent_of_modes": [0, 5, 8, 7, 5, 7, 6, 6, 5, 6, 0, 5, 6, 4, 4, 6, 7, 9, 3]}, "mean_frequency_cm-1": 385, "mean_frequency_by_element_cm-1": {"Sr": 124, "Cr": 338, "Te": 245, "O": 459}, "debye_temperature_of_the_mean_frequency_K": 738, "widest_gap_cm-1": 21, "branch_groups": [{"branches": 30, "range_cm-1": [0, 400], "kinetic_energy_percent": {"O": 48, "Sr": 20, "Te": 17, "Cr": 15}}, {"branches": 14, "range_cm-1": [421, 633], "kinetic_energy_percent": {"O": 89}}, {"branches": 10, "range_cm-1": [643, 738], "kinetic_energy_percent": {"O": 91}}], "zero_point_energy_meV_per_atom": 71.5, "vibrational_free_energy_meV_per_atom": {"50 K": 71, "100 K": 70, "200 K": 61, "298 K": 45, "600 K": -39, "1000 K": -204}, "vibrational_entropy_J_per_K_mol_atoms": {"50 K": 1.5, "100 K": 5.0, "200 K": 12.3, "298 K": 18.8, "600 K": 33.4, "1000 K": 45.5}, "isochoric_heat_capacity_J_per_K_mol_atoms": {"50 K": 3.1, "100 K": 7.4, "200 K": 14.2, "298 K": 18.3, "600 K": 22.8, "1000 K": 24.1}, "isochoric_specific_heat_at_298_K_J_per_g_K": 0.454, "mean_on_site_force_constant_N_per_m": {"Sr": 94, "Cr": 441, "Te": 719, "O": 234}, "rms_displacement_along_one_axis_at_298_K_Å": {"Sr": 0.091, "Cr": 0.075, "Te": 0.07, "O": 0.092}, "rms_displacement_along_one_axis_at_0_K_Å": {"Sr": 0.042, "Cr": 0.038, "Te": 0.031, "O": 0.057}, "rms_displacement_by_axis_at_298_K_Å": {"Sr": {"c": 0.077, "perpendicular to c": 0.097}, "Cr": {"c": 0.085, "perpendicular to c": 0.069}, "Te": {"c": 0.079, "perpendicular to c": 0.065}, "O": {"c": 0.094, "perpendicular to c": 0.09}}}, "structure": {"cell": {"a": 5.118, "c": 10.789}, "sites": [["Sr", "2b", 0, 0, 0], ["Cr", "2c", "1/3", "2/3", 0.25], ["Te", "2d", "2/3", "1/3", 0.25], ["O", "12i", -0.0021, 0.3826, 0.6499]], "relaxed_in": "r²SCAN", "starting_structure": "a calculated one from the Alexandria database"}, "ground_state": {"method": "r²SCAN", "program": "dft", "energy_above_hull_meV_per_atom": 13, "magnetic_order": "antiferromagnetic"}, "notes_on_the_results": {"notes": ["The zone's boundary is listed only where a wave doubles the cell. The softest mode there has 38% of its kinetic energy on Te, 28% on O, 19% on Sr and 16% on Cr, and moves the atoms mostly perpendicular to c. Sr moves furthest.", "The forces are those of its calculated antiferromagnetic order at 0 K.", "The remaining notes are on the crystal's structure and ground state.", "In its magnetic order, a distortion strains the crystal by up to 1.8% and shifts atoms by up to 0.07 Å, which is averaged out in the structure that is given.", "Without a U, the gap in r²SCAN of a compound with moments on an open d shell can be several times too narrow."]}, "run_times": {"this_property": ["r²SCAN single point, 259 runs (spin-polarised): from 97 s (36 atoms, 128 k-points) to 7.5 min (72 atoms, 64 k-points) on 16 vCPUs, summing to 16 h.", "PBEsol+U single point, 3 runs (36 atoms, spin-polarised): from 13 s (24 k-points) to 30 s (90 k-points) on 16 vCPUs (AMD EPYC), summing to 57 s.", "PBEsol+U search for the lowest filling of the orbitals (36 atoms, 8 k-points, spin-polarised, light settings): 2.9 min on 4 vCPUs (AMD EPYC).", "PBEsol+U relaxation (36 atoms, 24 k-points, spin-polarised, 9 steps): 35 s on 16 vCPUs (AMD EPYC).", "PBEsol+U single point with band energies, 2 runs (36 atoms, 90 k-points, spin-polarised): 54 s (bands at 91 k-points) and 54 s (bands at 66 k-points) on 16 vCPUs (AMD EPYC).", "PBEsol+U DFPT permittivity and Born charges with their ground state (36 atoms, 54 k-points, further k-points of its own for the field's response, spin-polarised): 3.5 min on 16 vCPUs (AMD EPYC).", "phonopy, phonon spectrum and thermal properties from given force constants (18 atoms): 9 s on 4 vCPUs (AMD EPYC).", "phonopy, phonon density of states from given force constants (18 atoms): 4 s on 4 vCPUs (AMD EPYC).", "phonopy, phonon dispersion from given force constants (18 atoms): 2 s on 4 vCPUs (AMD EPYC).", "Together these used 253 vCPU-hours."]}}